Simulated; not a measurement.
{"pair": "Zr–Cs", "atomic_numbers": [40, 55], "series": ["Short-range repulsion between Zr and another atom", "Short-range repulsion between Cs and another atom"], "about": "The energy of two neutral atoms as they're pushed together, over that of the separate atoms in the same method. It sets how an ion scatters and slows in plasma etching, sputtering and implantation. Each value is that of the lowest electronic state found with the nuclei at rest. A real collision can be too fast to stay in that state, and can eject electrons, and in a solid the neighbours change the last few eV.", "method": "All-electron calculations in PySCF, spin-unrestricted, with scalar relativity (spin-free X2C), Gaussian nuclei, density fitting and no spin–orbit coupling. The basis is Dyall's uncontracted all-electron triple-zeta one, to which we added even-tempered diffuse functions, and d and f functions in its gaps. It has no counterpoise correction. Of the functionals, r²SCAN is the main one, and only ωB97M-V has a term for dispersion.", "search": "At each distance r²SCAN searched the spins and the numbers of filled σ, π, δ and φ orbitals, in the like double-zeta basis, with real orbitals and the symmetry C2v. It moved one electron at a time, tried the neighbouring distances' configurations and orbitals, and tried opposite spins on the two atoms. The other methods ranked up to twelve of its configurations within 2 eV of its lowest, in that basis. Its own lowest few and each of theirs were then run in the triple-zeta basis, where each method gives its lowest. They all start from r²SCAN's orbitals, so they can miss a state that it puts higher or lacks, as where Hartree–Fock would part the two spins further, or slide into another of the same symmetry. No solution's stability was tested, so one may be a saddle point, and too high. For each free atom, up to eight within 2 eV were run in every method. A d-block atom was also run from every high-spin filling of its s and d orbitals, and of their hybrids. Under about 100 eV, Hartree–Fock then made a like search of its own for the pair, and gives the lower of its two results. MP2 and CCSD(T) weren't run on that search's states.", "correlated_methods": "CCSD(T) is unrestricted MP2 in the triple-zeta basis, plus the difference between CCSD(T) and MP2 in the double-zeta one, without its highest empty orbitals. For the pair it's the lowest over the configurations that are lowest in r²SCAN, ωB97M-V or MP2. A run with an amplitude over 0.6 has broken down, and isn't counted, for the pair or for an atom. CCSD(T) also needs the same Hartree–Fock determinant in both bases. So under 100 eV it isn't given where a jump in the difference between their MP2 correlation energies suggests otherwise, as at about 0.2% of points. MP2 and CCSD(T) correlate the outer 31 of the 95 electrons, and are given only at distances where a gap still lies between those and the rest. In MP2 tests of four heavy pairs that freeze shallow shells, that raised the repulsion by up to 4% at 20 to 110 eV, and by up to 16% at a few eV.", "formulas": "ZBL, Kr–C and Molière aren't calculations of this pair. They're the general screened Coulomb formulas that simulators of sputtering and implantation use, with the last two on Firsov's screening length, as in SDTrimSP's manual (Mutzke et al., report IPP 2019-02).", "numerical_checks": "A sample of 89 pairs was searched again, about twice as widely. Atoms with open d shells are the hardest to search, and there is one such atom in 39 of those pairs, and two in 14. Of the sample's 1845 distances, the second search was over 0.05 eV lower at 5 (at worst by 0.08 eV, for Mg–La at 2.2 Å, or 4% of its energy of 2.11 eV), and the first at 4 (at worst by 0.12 eV, for Br–Zr at 2 Å, or 7.1% of its energy of -1.67 eV). At 24 test geometries of 12 pairs, a much finer grid, exact integrals on the same density, and dropping fewer nearly dependent functions each moved r²SCAN's repulsion by at most 0.004 eV, and at most 0.7%.", "lab_check": "This sort of pair hasn't been checked against measurements, which we have only for pairs of noble gases. Pairs of noble gases missed our check against 26 curves of 14 pairs, which were fitted to the scattering of fast beams between 1954 and 1974, and mostly come from one review (Leonas, Sov. Phys. Usp. 15, 266 (1973)). At the middles of those curves, from 0.4 to 78 eV, r²SCAN's closest approach is off by a mean 5.4% (the mark was 5%, the signed mean is +3.7% and the worst 13%), CCSD(T)'s by 5.4% and the ZBL formula's by 9.7%. In its changes between pairs, of a mean 0.61 Å, r²SCAN is off by 21% (the mark was a third), with the right sign in 219 of the 222 over 0.1 Å.", "doubts": ["CCSD(T) puts the free Zr atom's configuration that is lowest in r²SCAN 0.7 eV over another. So the two methods' curves end in unlike atoms, and r²SCAN's last few eV are less sure, as are the formulas' errors against them.", "Some of these results are doubtful; see the notes after them."], "free_atoms_in_r²SCAN": {"Zr": {"spin": 4, "highest_filled_level_eV": -3.19, "spin_in_other_methods": {"LDA": 2, "ωB97M-V": 2, "Hartree–Fock": 2, "MP2": 2, "CCSD(T)": 2}}, "Cs": {"spin": 1, "highest_filled_level_eV": -2.32}}, "energies_eV": [{"distance_Å": 0.35, "r²SCAN": 8448.6, "LDA": 8423.8, "PBE0": 8443.6, "ωB97M-V": 8449.1, "Hartree–Fock": 8467.9, "MP2": 8460.2, "CCSD(T)": 8461.9, "ZBL": 8639.6, "Kr–C": 8057.8, "Molière": 9048.4}, {"distance_Å": 0.4, "r²SCAN": 5800.7, "LDA": 5780.0, "PBE0": 5797.4, "ωB97M-V": 5801.8, "Hartree–Fock": 5819.8, "MP2": 5811.4, "CCSD(T)": 5813.2, "ZBL": 5969.7, "Kr–C": 5535.8, "Molière": 6499.2}, {"distance_Å": 0.45, "r²SCAN": 4168.4, "LDA": 4150.6, "PBE0": 4166.3, "ωB97M-V": 4170.0, "Hartree–Fock": 4187.4, "MP2": 4179.2, "CCSD(T)": 4181.0, "ZBL": 4240.8, "Kr–C": 3904.3, "Molière": 4769.4}, {"distance_Å": 0.5, "r²SCAN": 3101.5, "LDA": 3086.7, "PBE0": 3099.9, "ωB97M-V": 3103.2, "Hartree–Fock": 3118.8, "MP2": 3111.8, "CCSD(T)": 3113.5, "ZBL": 3081.3, "Kr–C": 2814.2, "Molière": 3555.7}, {"distance_Å": 0.6, "r²SCAN": 1790.9, "LDA": 1778.7, "PBE0": 1789.6, "ωB97M-V": 1792.2, "Hartree–Fock": 1808.1, "MP2": 1798.1, "CCSD(T)": 1800.2, "ZBL": 1714.2, "Kr–C": 1540.3, "Molière": 2043.5}, {"distance_Å": 0.7, "r²SCAN": 1047.9, "LDA": 1037.8, "PBE0": 1046.9, "ωB97M-V": 1049.2, "Hartree–Fock": 1062.6, "MP2": 1052.5, "CCSD(T)": 1054.6, "ZBL": 1005.2, "Kr–C": 888.9, "Molière": 1211.4}, {"distance_Å": 0.8, "r²SCAN": 639.3, "LDA": 631.4, "PBE0": 638.9, "ωB97M-V": 640.6, "Hartree–Fock": 652.0, "MP2": 642.6, "CCSD(T)": 644.6, "ZBL": 613.0, "Kr–C": 533.2, "Molière": 733.7}, {"distance_Å": 0.9, "r²SCAN": 412.5, "LDA": 406.4, "PBE0": 412.6, "ωB97M-V": 414.2, "Hartree–Fock": 424.3, "MP2": 415.0, "CCSD(T)": 417.5, "ZBL": 385.5, "Kr–C": 329.0, "Molière": 451.6}, {"distance_Å": 1.0, "r²SCAN": 276.9, "LDA": 271.8, "PBE0": 276.9, "ωB97M-V": 278.2, "Hartree–Fock": 287.0, "MP2": 279.1, "CCSD(T)": 281.1, "ZBL": 248.8, "Kr–C": 207.3, "Molière": 281.5}, {"distance_Å": 1.1, "r²SCAN": 189.5, "LDA": 185.0, "PBE0": 189.5, "ωB97M-V": 190.6, "Hartree–Fock": 198.5, "MP2": 191.3, "CCSD(T)": 193.1, "ZBL": 164.1, "Kr–C": 132.6, "Molière": 177.2}, {"distance_Å": 1.2, "r²SCAN": 131.3, "LDA": 126.9, "PBE0": 131.0, "ωB97M-V": 132.1, "Hartree–Fock": 139.4, "MP2": 132.0, "CCSD(T)": 133.7, "ZBL": 110.5, "Kr–C": 85.91, "Molière": 112.5}, {"distance_Å": 1.3, "r²SCAN": 91.54, "LDA": 88.15, "PBE0": 91.3, "ωB97M-V": 92.41, "Hartree–Fock": 97.82, "MP2": 92.22, "CCSD(T)": 93.65, "ZBL": 75.76, "Kr–C": 56.17, "Molière": 71.93}, {"distance_Å": 1.4, "r²SCAN": 63.44, "LDA": 60.59, "PBE0": 63.22, "ωB97M-V": 64.3, "Hartree–Fock": 68.77, "MP2": 64.03, "CCSD(T)": 65.28, "ZBL": 52.8, "Kr–C": 37.0, "Molière": 46.26}, {"distance_Å": 1.5, "r²SCAN": 44.03, "LDA": 41.32, "PBE0": 43.75, "ωB97M-V": 44.51, "Hartree–Fock": 48.82, "MP2": 44.19, "CCSD(T)": 45.33, "ZBL": 37.36, "Kr–C": 24.52, "Molière": 29.9}, {"distance_Å": 1.6, "r²SCAN": 30.55, "LDA": 28.19, "PBE0": 30.31, "ωB97M-V": 30.97, "Hartree–Fock": 34.9, "MP2": 30.62, "CCSD(T)": 31.66, "ZBL": 26.8, "Kr–C": 16.34, "Molière": 19.41}, {"distance_Å": 1.8, "r²SCAN": 14.38, "LDA": 12.51, "PBE0": 14.11, "ωB97M-V": 14.7, "Hartree–Fock": 18.0, "MP2": 14.37, "CCSD(T)": 15.19, "ZBL": 14.29, "Kr–C": 7.342, "Molière": 8.277}, {"distance_Å": 2.0, "r²SCAN": 6.446, "LDA": 4.963, "PBE0": 6.244, "ωB97M-V": 6.713, "Hartree–Fock": 9.361, "MP2": 6.529, "CCSD(T)": 7.067, "ZBL": 7.926, "Kr–C": 3.343, "Molière": 3.573}, {"distance_Å": 2.2, "r²SCAN": 2.665, "LDA": 1.463, "PBE0": 2.512, "ωB97M-V": 2.856, "Hartree–Fock": 4.942, "MP2": 2.993, "CCSD(T)": 3.134, "ZBL": 4.531, "Kr–C": 1.538, "Molière": 1.558}, {"distance_Å": 2.4, "r²SCAN": 0.939, "LDA": -0.051, "PBE0": 0.823, "ωB97M-V": 1.06, "Hartree–Fock": 2.696, "MP2": 1.358, "CCSD(T)": 1.29, "ZBL": 2.65, "Kr–C": 0.714, "Molière": 0.685}, {"distance_Å": 2.6, "r²SCAN": 0.12, "LDA": -0.668, "PBE0": 0.068, "ωB97M-V": 0.24, "Hartree–Fock": 1.557, "MP2": 0.562, "CCSD(T)": 0.437, "ZBL": 1.577, "Kr–C": 0.333, "Molière": 0.303}, {"distance_Å": 2.8, "r²SCAN": -0.288, "LDA": -0.958, "PBE0": -0.322, "ωB97M-V": -0.173, "Hartree–Fock": 0.932, "MP2": 0.107, "CCSD(T)": 0.014, "ZBL": 0.951, "Kr–C": 0.157, "Molière": 0.135}, {"distance_Å": 3.0, "r²SCAN": -0.485, "LDA": -1.133, "PBE0": -0.563, "ωB97M-V": -0.419, "Hartree–Fock": 0.549, "MP2": -0.061, "CCSD(T)": -0.219, "ZBL": 0.579, "Kr–C": 0.074, "Molière": 0.06}], "closest_approach": {"about": "The turning point of a head-on collision with that energy in the centre-of-mass frame, by interpolating each method's energies.", "values": [{"energy_eV": 1, "distance_Å": {"r²SCAN": 2.39, "LDA": 2.246, "PBE0": 2.369, "ωB97M-V": 2.41, "Hartree–Fock": 2.773, "MP2": 2.475, "CCSD(T)": 2.453, "ZBL": 2.78, "Kr–C": 2.312, "Molière": 2.308}, "formulas'_errors_in_%_of_r²SCAN's_distance": {"ZBL": 16.3, "Kr–C": -3.2, "Molière": -3.4}, "of_the_methods_but_Hartree–Fock": {"spread_in_%_of_r²SCAN's_distance": 9.6, "against_ZBL": "all stop the atoms closer together"}}, {"energy_eV": 3, "distance_Å": {"r²SCAN": 2.174, "LDA": 2.092, "PBE0": 2.163, "ωB97M-V": 2.189, "Hartree–Fock": 2.363, "MP2": 2.199, "CCSD(T)": 2.21, "ZBL": 2.353, "Kr–C": 2.028, "Molière": 2.042}, "formulas'_errors_in_%_of_r²SCAN's_distance": {"ZBL": 8.2, "Kr–C": -6.7, "Molière": -6.1}, "of_the_methods_but_Hartree–Fock": {"spread_in_%_of_r²SCAN's_distance": 5.5, "against_ZBL": "all stop the atoms closer together"}}, {"energy_eV": 10, "distance_Å": {"r²SCAN": 1.892, "LDA": 1.852, "PBE0": 1.886, "ωB97M-V": 1.9, "Hartree–Fock": 1.98, "MP2": 1.892, "CCSD(T)": 1.91, "ZBL": 1.92, "Kr–C": 1.722, "Molière": 1.755}, "formulas'_errors_in_%_of_r²SCAN's_distance": {"ZBL": 1.5, "Kr–C": -9.0, "Molière": -7.2}, "of_the_methods_but_Hartree–Fock": {"spread_in_%_of_r²SCAN's_distance": 3.1, "against_ZBL": "all stop the atoms closer together"}}, {"energy_eV": 30, "distance_Å": {"r²SCAN": 1.605, "LDA": 1.584, "PBE0": 1.603, "ωB97M-V": 1.609, "Hartree–Fock": 1.645, "MP2": 1.605, "CCSD(T)": 1.615, "ZBL": 1.566, "Kr–C": 1.451, "Molière": 1.499}, "formulas'_errors_in_%_of_r²SCAN's_distance": {"ZBL": -2.4, "Kr–C": -9.6, "Molière": -6.6}, "of_the_methods_but_Hartree–Fock": {"spread_in_%_of_r²SCAN's_distance": 1.9, "against_ZBL": "all stop the atoms farther apart"}}, {"energy_eV": 100, "distance_Å": {"r²SCAN": 1.276, "LDA": 1.265, "PBE0": 1.275, "ωB97M-V": 1.278, "Hartree–Fock": 1.294, "MP2": 1.277, "CCSD(T)": 1.282, "ZBL": 1.226, "Kr–C": 1.165, "Molière": 1.226}, "formulas'_errors_in_%_of_r²SCAN's_distance": {"ZBL": -3.9, "Kr–C": -8.7, "Molière": -3.9}, "of_the_methods_but_Hartree–Fock": {"spread_in_%_of_r²SCAN's_distance": 1.3, "against_ZBL": "all stop the atoms farther apart"}}, {"energy_eV": 300, "distance_Å": {"r²SCAN": 0.979, "LDA": 0.975, "PBE0": 0.979, "ωB97M-V": 0.981, "Hartree–Fock": 0.988, "MP2": 0.981, "CCSD(T)": 0.983, "ZBL": 0.957, "Kr–C": 0.92, "Molière": 0.986}, "formulas'_errors_in_%_of_r²SCAN's_distance": {"ZBL": -2.3, "Kr–C": -6.1, "Molière": 0.7}, "of_the_methods_but_Hartree–Fock": {"spread_in_%_of_r²SCAN's_distance": 0.8, "against_ZBL": "all stop the atoms farther apart"}}, {"energy_eV": 1000, "distance_Å": {"r²SCAN": 0.709, "LDA": 0.707, "PBE0": 0.709, "ωB97M-V": 0.709, "Hartree–Fock": 0.712, "MP2": 0.71, "CCSD(T)": 0.71, "ZBL": 0.701, "Kr–C": 0.678, "Molière": 0.738}, "formulas'_errors_in_%_of_r²SCAN's_distance": {"ZBL": -1.1, "Kr–C": -4.4, "Molière": 4.0}, "of_the_methods_but_Hartree–Fock": {"spread_in_%_of_r²SCAN's_distance": 0.5, "against_ZBL": "all stop the atoms farther apart"}}, {"energy_eV": 3000, "distance_Å": {"r²SCAN": 0.506, "LDA": 0.505, "PBE0": 0.506, "ωB97M-V": 0.506, "Hartree–Fock": 0.507, "MP2": 0.506, "CCSD(T)": 0.506, "ZBL": 0.504, "Kr–C": 0.49, "Molière": 0.53}, "formulas'_errors_in_%_of_r²SCAN's_distance": {"ZBL": -0.3, "Kr–C": -3.1, "Molière": 4.8}, "of_the_methods_but_Hartree–Fock": {"spread_in_%_of_r²SCAN's_distance": 0.3, "against_ZBL": "all stop the atoms farther apart"}}]}, "momentum_transfer_cross_section": {"about": "The classical scattering integral of 1 − cos θ over the impact area, at that energy in the centre-of-mass frame, by our own quadrature. A calculated curve counts only where it's positive, so the pair's attraction is left out. The nuclear stopping is the energy that the moving atom loses to one at rest, integrated over the impact area, and so is that area times half its loss in a head-on collision. It's for the elements' mean masses, and leaves out electronic stopping.", "values": [{"energy_eV": 100, "area_Å²": {"r²SCAN": 5.93, "LDA": 5.84, "PBE0": 5.92, "ωB97M-V": 5.96, "MP2": 5.94, "CCSD(T)": 5.99, "ZBL": 5.46, "Kr–C": 4.87, "Molière": 5.32}, "formulas'_errors_in_%_of_r²SCAN's_area": {"ZBL": -8.0, "Kr–C": -17.9, "Molière": -10.2}, "nuclear_stopping": {"Zr on Cs": {"energy_in_the_laboratory_eV": 169, "eV_Å²": {"r²SCAN": 483.0, "ZBL": 444.0}}, "Cs on Zr": {"energy_in_the_laboratory_eV": 246, "eV_Å²": {"r²SCAN": 703.0, "ZBL": 648.0}}}}, {"energy_eV": 300, "area_Å²": {"r²SCAN": 3.64, "LDA": 3.6, "PBE0": 3.64, "ωB97M-V": 3.65, "MP2": 3.65, "CCSD(T)": 3.67, "ZBL": 3.39, "Kr–C": 3.12, "Molière": 3.54}, "formulas'_errors_in_%_of_r²SCAN's_area": {"ZBL": -6.8, "Kr–C": -14.3, "Molière": -2.8}, "nuclear_stopping": {"Zr on Cs": {"energy_in_the_laboratory_eV": 506, "eV_Å²": {"r²SCAN": 889.0, "ZBL": 829.0}}, "Cs on Zr": {"energy_in_the_laboratory_eV": 737, "eV_Å²": {"r²SCAN": 1300.0, "ZBL": 1210.0}}}}, {"energy_eV": 1000, "area_Å²": {"r²SCAN": 1.94, "LDA": 1.93, "PBE0": 1.94, "ωB97M-V": 1.94, "MP2": 1.94, "CCSD(T)": 1.95, "ZBL": 1.88, "Kr–C": 1.76, "Molière": 2.07}, "formulas'_errors_in_%_of_r²SCAN's_area": {"ZBL": -2.8, "Kr–C": -9.2, "Molière": 6.7}, "nuclear_stopping": {"Zr on Cs": {"energy_in_the_laboratory_eV": 1686, "eV_Å²": {"r²SCAN": 1580.0, "ZBL": 1530.0}}, "Cs on Zr": {"energy_in_the_laboratory_eV": 2457, "eV_Å²": {"r²SCAN": 2300.0, "ZBL": 2230.0}}}}, {"energy_eV": 3000, "area_Å²": {"r²SCAN": 1.04, "LDA": 1.03, "PBE0": 1.03, "ωB97M-V": 1.04, "MP2": 1.04, "CCSD(T)": 1.04, "ZBL": 1.01, "Kr–C": 0.955, "Molière": 1.13}, "formulas'_errors_in_%_of_r²SCAN's_area": {"ZBL": -2.0, "Kr–C": -7.8, "Molière": 9.2}, "nuclear_stopping": {"Zr on Cs": {"energy_in_the_laboratory_eV": 5059, "eV_Å²": {"r²SCAN": 2530.0, "ZBL": 2480.0}}, "Cs on Zr": {"energy_in_the_laboratory_eV": 7371, "eV_Å²": {"r²SCAN": 3680.0, "ZBL": 3610.0}}}}]}, "electronic_states": {"about": "In r²SCAN. The screening is the energy as a share of the bare nuclei's repulsion. The spin is the excess of electrons with one spin over those with the other, or 2S. Where S² is well over S(S + 1), the determinant mixes several spin states, and its spin needn't be the true ground state's. Other methods' spins are given where their lowest configuration's differs. A dipole is positive if the second atom's end is. The next configuration's energy is over the lowest's, and is given only where one that was run lies within 1 eV. It has to differ in its numbers of σ, π, δ or φ electrons, or of doubly filled orbitals.", "values": [{"distance_Å": 0.35, "screening": 0.0933, "electrons": "36 σ, 39 π, 16 δ, 4 φ", "spin": 1, "S²": 0.76, "highest_filled_level_eV": -4.22, "dipole_D": -2.55, "starts_tried": 10}, {"distance_Å": 0.4, "screening": 0.0732, "electrons": "36 σ, 39 π, 16 δ, 4 φ", "spin": 1, "S²": 0.76, "highest_filled_level_eV": -3.64, "dipole_D": -3.51, "starts_tried": 16}, {"distance_Å": 0.45, "screening": 0.0592, "electrons": "36 σ, 39 π, 16 δ, 4 φ", "spin": 1, "S²": 0.75, "highest_filled_level_eV": -3.7, "dipole_D": -3.84, "spin_in_other_methods": {"PBE0": 3, "ωB97M-V": 3, "Hartree–Fock": 3}, "next_configuration_eV": 0.05, "starts_tried": 22}, {"distance_Å": 0.5, "screening": 0.049, "electrons": "36 σ, 38 π, 18 δ, 3 φ", "spin": 5, "S²": 8.76, "highest_filled_level_eV": -4.26, "dipole_D": -2.6, "next_configuration_eV": 0.89, "starts_tried": 24}, {"distance_Å": 0.6, "screening": 0.0339, "electrons": "36 σ, 40 π, 19 δ", "spin": 1, "S²": 0.76, "highest_filled_level_eV": -2.83, "dipole_D": -2.49, "next_configuration_eV": 0.74, "starts_tried": 24}, {"distance_Å": 0.7, "screening": 0.0232, "electrons": "38 σ, 40 π, 17 δ", "spin": 1, "S²": 0.77, "highest_filled_level_eV": -3.08, "dipole_D": 1.38, "next_configuration_eV": 0.62, "starts_tried": 23}, {"distance_Å": 0.8, "screening": 0.0161, "electrons": "38 σ, 41 π, 16 δ", "spin": 1, "S²": 0.76, "highest_filled_level_eV": -2.65, "dipole_D": 1.93, "next_configuration_eV": 0.73, "starts_tried": 16}, {"distance_Å": 0.9, "screening": 0.0117, "electrons": "37 σ, 42 π, 16 δ", "spin": 3, "S²": 3.76, "highest_filled_level_eV": -3.53, "dipole_D": 2.91, "starts_tried": 15}, {"distance_Å": 1.0, "screening": 0.00874, "electrons": "37 σ, 42 π, 16 δ", "spin": 3, "S²": 3.76, "highest_filled_level_eV": -3.83, "dipole_D": 3.25, "starts_tried": 12}, {"distance_Å": 1.1, "screening": 0.00658, "electrons": "37 σ, 42 π, 16 δ", "spin": 3, "S²": 3.76, "highest_filled_level_eV": -4.05, "dipole_D": 2.9, "next_configuration_eV": 0.92, "starts_tried": 17}, {"distance_Å": 1.2, "screening": 0.00497, "electrons": "38 σ, 41 π, 16 δ", "spin": 1, "S²": 0.77, "highest_filled_level_eV": -3.71, "dipole_D": 1.75, "spin_in_other_methods": {"Hartree–Fock": 3}, "next_configuration_eV": 0.18, "starts_tried": 22}, {"distance_Å": 1.3, "screening": 0.00376, "electrons": "39 σ, 42 π, 14 δ", "spin": 5, "S²": 8.76, "highest_filled_level_eV": -4.29, "dipole_D": 0.7, "spin_in_other_methods": {"LDA": 1, "MP2": 1}, "next_configuration_eV": 0.11, "starts_tried": 23}, {"distance_Å": 1.4, "screening": 0.0028, "electrons": "39 σ, 42 π, 14 δ", "spin": 5, "S²": 8.77, "highest_filled_level_eV": -3.97, "dipole_D": -0.01, "spin_in_other_methods": {"LDA": 3, "ωB97M-V": 3, "MP2": 3}, "next_configuration_eV": 0.33, "starts_tried": 20}, {"distance_Å": 1.5, "screening": 0.00208, "electrons": "39 σ, 42 π, 14 δ", "spin": 5, "S²": 8.76, "highest_filled_level_eV": -3.62, "dipole_D": -0.01, "spin_in_other_methods": {"LDA": 3, "PBE0": 3, "ωB97M-V": 3, "MP2": 3, "CCSD(T)": 3}, "next_configuration_eV": 0.1, "starts_tried": 21}, {"distance_Å": 1.6, "screening": 0.00154, "electrons": "39 σ, 42 π, 14 δ", "spin": 5, "S²": 8.76, "highest_filled_level_eV": -3.38, "dipole_D": 0.14, "spin_in_other_methods": {"LDA": 3, "PBE0": 3, "ωB97M-V": 3, "MP2": 3, "CCSD(T)": 3}, "next_configuration_eV": 0.11, "starts_tried": 24}, {"distance_Å": 1.8, "screening": 0.000817, "electrons": "40 σ, 42 π, 13 δ", "spin": 3, "S²": 3.77, "highest_filled_level_eV": -3.36, "dipole_D": 0.7, "next_configuration_eV": 0.16, "starts_tried": 23}, {"distance_Å": 2.0, "screening": 0.000407, "electrons": "40 σ, 42 π, 13 δ", "spin": 3, "S²": 3.78, "highest_filled_level_eV": -3.07, "dipole_D": 1.65, "next_configuration_eV": 0.19, "starts_tried": 22}, {"distance_Å": 2.2, "screening": 0.000185, "electrons": "40 σ, 42 π, 13 δ", "spin": 3, "S²": 3.78, "highest_filled_level_eV": -2.92, "dipole_D": 2.99, "next_configuration_eV": 0.14, "starts_tried": 24}, {"distance_Å": 2.4, "screening": 7.11e-05, "electrons": "40 σ, 42 π, 13 δ", "spin": 3, "S²": 3.79, "highest_filled_level_eV": -2.81, "dipole_D": 4.58, "spin_in_other_methods": {"Hartree–Fock": 5}, "next_configuration_eV": 0.11, "starts_tried": 22}, {"distance_Å": 2.6, "screening": 9.85e-06, "electrons": "40 σ, 42 π, 13 δ", "spin": 5, "S²": 8.75, "highest_filled_level_eV": -2.21, "dipole_D": 5.76, "spin_in_other_methods": {"LDA": 3, "PBE0": 3, "ωB97M-V": 3, "Hartree–Fock": 3, "MP2": 3, "CCSD(T)": 3}, "next_configuration_eV": 0.04, "starts_tried": 20}, {"distance_Å": 2.8, "screening": -2.55e-05, "electrons": "40 σ, 42 π, 13 δ", "spin": 5, "S²": 8.75, "highest_filled_level_eV": -2.16, "dipole_D": 5.66, "spin_in_other_methods": {"LDA": 3, "PBE0": 3, "ωB97M-V": 3, "Hartree–Fock": 3, "MP2": 3, "CCSD(T)": 3}, "next_configuration_eV": 0.04, "starts_tried": 23}, {"distance_Å": 3.0, "screening": -4.6e-05, "electrons": "40 σ, 42 π, 13 δ", "spin": 3, "S²": 3.84, "highest_filled_level_eV": -2.71, "dipole_D": 7.57, "next_configuration_eV": 0.04, "starts_tried": 25}]}, "convergence_with_the_basis": [{"distance_Å": 0.5, "r²SCAN_eV": {"double_zeta": 3137.0, "triple_zeta": 3101.5, "quadruple_zeta": 3086.8}, "triple_over_quadruple_in_%": 0.5}, {"distance_Å": 1.0, "r²SCAN_eV": {"double_zeta": 280.9, "triple_zeta": 276.9, "quadruple_zeta": 275.0}, "triple_over_quadruple_in_%": 0.7}, {"distance_Å": 1.6, "r²SCAN_eV": {"double_zeta": 30.79, "triple_zeta": 30.55, "quadruple_zeta": 30.31}, "triple_over_quadruple_in_%": 0.8}, {"distance_Å": 2.2, "r²SCAN_eV": {"double_zeta": 2.763, "triple_zeta": 2.665, "quadruple_zeta": 2.635}, "triple_over_quadruple_in_%": 1.2}], "against_VASP": {"about": "How close VASP's PAW files can come. These are other runs than those above: r²SCAN without spin and with Fermi smearing of 0.3 eV, for the pair and its atoms, so that both codes treat spin and occupations alike. The values are free energies. VASP had its PBE-made files, a cubic box of 11 Å and the stated cutoff. Its error is against PySCF with all electrons, and includes those of its frozen cores, its overlapping spheres, its cutoff and its box, and that of PySCF's basis. The box's reached 3.5% in tests with Cs, at 3 eV. VASP's error is given as a percentage only where the all-electron repulsion is over 3 eV. A null is a run that didn't converge or finish, as VASP's may not where its spheres overlap far.", "values": [{"distance_Å": 1.0, "all_electrons_eV": 276.7, "VASP_eV": {"Zr_sv and Cs_sv at 400 eV": 276.8, "Zr_sv_GW and Cs_sv_GW at 900 eV": 287.6}, "error_in_%": {"Zr_sv and Cs_sv at 400 eV": 0.1, "Zr_sv_GW and Cs_sv_GW at 900 eV": 3.9}}, {"distance_Å": 1.1, "all_electrons_eV": 189.2, "VASP_eV": {"Zr_sv and Cs_sv at 400 eV": 195.0, "Zr_sv_GW and Cs_sv_GW at 900 eV": 204.0}, "error_in_%": {"Zr_sv and Cs_sv at 400 eV": 3.1, "Zr_sv_GW and Cs_sv_GW at 900 eV": 7.8}}, {"distance_Å": 1.2, "all_electrons_eV": 130.4, "VASP_eV": {"Zr_sv and Cs_sv at 400 eV": 137.5, "Zr_sv_GW and Cs_sv_GW at 900 eV": 145.5}, "error_in_%": {"Zr_sv and Cs_sv at 400 eV": 5.4, "Zr_sv_GW and Cs_sv_GW at 900 eV": 11.6}}, {"distance_Å": 1.3, "all_electrons_eV": 91.0, "VASP_eV": {"Zr_sv and Cs_sv at 400 eV": 96.62, "Zr_sv_GW and Cs_sv_GW at 900 eV": 103.5}, "error_in_%": {"Zr_sv and Cs_sv at 400 eV": 6.2, "Zr_sv_GW and Cs_sv_GW at 900 eV": 13.8}}, {"distance_Å": 1.4, "all_electrons_eV": 63.1, "VASP_eV": {"Zr_sv and Cs_sv at 400 eV": 67.49, "Zr_sv_GW and Cs_sv_GW at 900 eV": 72.04}, "error_in_%": {"Zr_sv and Cs_sv at 400 eV": 7.0, "Zr_sv_GW and Cs_sv_GW at 900 eV": 14.2}}, {"distance_Å": 1.5, "all_electrons_eV": 43.57, "VASP_eV": {"Zr_sv and Cs_sv at 400 eV": 46.93, "Zr_sv_GW and Cs_sv_GW at 900 eV": 49.05}, "error_in_%": {"Zr_sv and Cs_sv at 400 eV": 7.7, "Zr_sv_GW and Cs_sv_GW at 900 eV": 12.6}}, {"distance_Å": 1.6, "all_electrons_eV": 30.09, "VASP_eV": {"Zr_sv and Cs_sv at 400 eV": 32.44, "Zr_sv_GW and Cs_sv_GW at 900 eV": 32.88}, "error_in_%": {"Zr_sv and Cs_sv at 400 eV": 7.8, "Zr_sv_GW and Cs_sv_GW at 900 eV": 9.3}}, {"distance_Å": 1.8, "all_electrons_eV": 14.12, "VASP_eV": {"Zr_sv and Cs_sv at 400 eV": 15.2, "Zr_sv_GW and Cs_sv_GW at 900 eV": 14.57}, "error_in_%": {"Zr_sv and Cs_sv at 400 eV": 7.6, "Zr_sv_GW and Cs_sv_GW at 900 eV": 3.2}}, {"distance_Å": 2.0, "all_electrons_eV": 6.296, "VASP_eV": {"Zr_sv and Cs_sv at 400 eV": 6.879, "Zr_sv_GW and Cs_sv_GW at 900 eV": 6.479}, "error_in_%": {"Zr_sv and Cs_sv at 400 eV": 9.3, "Zr_sv_GW and Cs_sv_GW at 900 eV": 2.9}}, {"distance_Å": 2.2, "all_electrons_eV": 2.531, "VASP_eV": {"Zr_sv and Cs_sv at 400 eV": 2.888, "Zr_sv_GW and Cs_sv_GW at 900 eV": 2.665}}, {"distance_Å": 2.4, "all_electrons_eV": 0.793, "VASP_eV": {"Zr_sv and Cs_sv at 400 eV": 1.021, "Zr_sv_GW and Cs_sv_GW at 900 eV": 0.891}}]}, "notes_on_the_results": {"doubts": ["At 2.2, 2.4, 2.6 Å a coupled-cluster amplitude is over 0.25, so one determinant describes the pair poorly, and MP2 and CCSD(T) are less sure there."]}, "run_times": ["a free atom's levels in PySCF, in r²SCAN and then Hartree–Fock, to choose its frozen core, 2 runs (1 atoms): 6 to 7 s each on 16 vCPUs (AMD EPYC).", "all-electron runs of a free atom in PySCF: a search of its configurations in r²SCAN, and then LDA, PBE0, ωB97M-V, Hartree–Fock, MP2 and CCSD(T), 2 runs (1 atoms): 116 to 171 s each on 16 vCPUs (AMD EPYC, Intel Xeon).", "all-electron runs of the pair at each distance in PySCF: a search of its configurations in r²SCAN, and then LDA, PBE0, ωB97M-V, Hartree–Fock, MP2 and CCSD(T) (2 atoms): 11,337 s on 32 vCPUs (Intel Xeon).", "a search of the pair's configurations, in all-electron Hartree–Fock in PySCF (2 atoms): 6,502 s on 16 vCPUs (AMD EPYC).", "all-electron runs of a free atom in PySCF, from each high-spin filling of its s and d orbitals: r²SCAN, LDA, PBE0, ωB97M-V, Hartree–Fock, MP2 and CCSD(T) (1 atoms): 260 s on 16 vCPUs (AMD EPYC).", "all-electron r²SCAN single points without spin in PySCF, of the pair and its atoms (2 atoms): 199 s on 16 vCPUs (AMD EPYC)."]}